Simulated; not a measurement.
{"material": "amorphous Si₆₆Ca₃₄ oxynitride with 52% N", "nominal_atomic_percent": {"Ca": 14.67, "N": 29.56, "O": 27.29, "Si": 28.48}, "how_its_cells_were_made": "The learned potential PET-MAD-S 1.6 cooled 6 melts of about 102 atoms (starting temperature 3500 to 4200 K) at 77 to 92 K/ps, with its pressure corrected to DFT's, to 45% of their starting temperature, and then to 300 K in a few ps. VASP, in r²SCAN+rVV10 without spin, then relaxed each glass's atoms and volume at 0 K. Springs kept the hot anions from pairing. So fast a quench leaves more disorder than a real glass has, and the composition may really crystallise or unmix.", "cell": "Number 3 of 6. One cell's values scatter about the glass's.", "atoms_in_the_cell": {"Ca": 15, "N": 30, "O": 28, "Si": 29}, "structure": {"method": "A learned potential's quench, last relaxed in r²SCAN+rVV10 by our DFT code.", "cubic_cell_side_angstrom": 10.989, "positions_angstrom": {"Ca": [[6.05, 1.27, 2.73], [10.45, 10.24, 9.45], [3.44, 4.04, 1.88], [0.13, 7.45, 1.75], [3.82, 0.78, 9.7], [0.95, 5.3, 8.11], [2.46, 6.24, 4.29], [5.49, 1.42, 6.59], [9.75, 10.86, 3.39], [0.17, 8.19, 6.62], [7.81, 5.79, 8.36], [4.15, 4.56, 8.66], [9.51, 3.95, 0.2], [6.01, 4.48, 4.98], [0.42, 3.49, 2.8]], "N": [[3.48, 3.41, 6.39], [2.33, 2.58, 3.72], [3.02, 0.69, 6.9], [2.8, 9.69, 9.01], [5.34, 10.13, 9.06], [5.75, 9.61, 3.24], [2.48, 9.3, 6.21], [0.79, 0.81, 2.33], [7.7, 4.93, 1.26], [10.89, 5.89, 10.85], [6.82, 8.21, 5.62], [9.85, 5.54, 2.91], [6.7, 8.26, 0.91], [1.33, 0.93, 10.49], [9.53, 0.23, 5.68], [0.84, 8.02, 9.32], [1.32, 9.41, 0.66], [3.92, 8.04, 10.53], [2.57, 2.74, 8.85], [7.59, 2.23, 5.93], [4.5, 7.77, 7.69], [4.41, 7.58, 5.18], [10.87, 3.25, 9.37], [0.45, 4.98, 5.18], [6.59, 7.35, 9.62], [8.02, 1.91, 0.11], [0.47, 10.54, 7.47], [0.76, 2.29, 6.53], [7.91, 10.22, 10.0], [6.19, 1.58, 8.96]], "O": [[6.14, 5.75, 6.83], [7.27, 6.3, 3.71], [9.3, 6.99, 5.25], [7.81, 3.93, 3.84], [10.02, 2.82, 4.56], [6.14, 3.97, 10.17], [8.27, 3.62, 9.06], [3.18, 0.03, 3.94], [2.12, 6.73, 6.64], [1.86, 5.71, 1.71], [9.25, 8.02, 10.49], [0.94, 0.27, 4.83], [5.44, 3.28, 1.57], [7.32, 10.84, 7.32], [9.23, 1.43, 8.05], [8.32, 8.65, 3.29], [4.93, 10.27, 5.65], [2.48, 5.38, 9.92], [9.91, 6.61, 8.3], [5.15, 5.82, 0.68], [9.99, 10.94, 0.65], [5.0, 2.32, 4.5], [7.67, 10.6, 1.68], [8.2, 1.46, 3.3], [3.96, 4.63, 3.99], [0.51, 7.41, 4.04], [9.75, 3.95, 7.0], [1.4, 3.56, 0.44]], "Si": [[9.64, 2.97, 8.34], [5.48, 8.99, 4.73], [4.37, 8.83, 9.05], [8.39, 0.91, 6.67], [3.27, 7.84, 6.5], [1.44, 5.26, 0.16], [1.83, 0.96, 3.61], [5.64, 7.25, 6.49], [8.38, 2.51, 4.48], [7.95, 7.57, 4.51], [6.73, 10.93, 8.88], [10.48, 7.12, 9.76], [5.46, 7.33, 0.01], [0.1, 0.62, 6.21], [7.62, 8.46, 10.42], [8.39, 0.29, 0.34], [2.11, 10.31, 7.61], [7.12, 2.61, 9.86], [1.27, 2.52, 9.98], [2.11, 8.71, 10.3], [3.33, 10.63, 5.51], [7.01, 9.2, 2.27], [6.18, 4.5, 0.78], [3.59, 3.17, 4.69], [2.42, 2.35, 7.19], [8.2, 5.2, 2.81], [10.5, 6.14, 4.36], [0.8, 0.05, 0.84], [10.83, 3.55, 5.8]]}}, "density": {"method": "The volume that VASP's r²SCAN+rVV10 gave after the learned potential's quench.", "known_error": "It was 4% from the measured density (root mean square) in 45 oxide glasses and dense films.", "g_per_cm3": 2.86}, "thermal_conductivity": {"method": "Calculated by the harmonic theory of Allen and Feldman, in r²SCAN+rVV10 without spin, by our plane-wave PAW DFT code. That relaxed the cell's atoms again at its volume, to 0.003 eV/Å, and found its force constants by perturbation theory, at 500 eV and Γ. They were interpolated to 4×4×4 wavevectors, with the long-ranged forces of the Born charges. A mode's diffusivity sums its couplings to the others by the heat flux, and we gave that sum's delta function a Gaussian's standard deviation of 1.4 meV, which is four spacings of the lower half of the modes. The modes have Bose–Einstein statistics, and the structure is frozen at every temperature. Anharmonicity, the long free paths of sound waves, any electrons' heat and a film's interfaces are left out.", "known_error": "It usually reads low, and it failed its check on films. For about 55 bulk oxide glasses at room temperature, it gave a median 0.8 of the measured value, and 0.65 to 1.1 for eight in ten. About a quarter of those were measured as diffusivities, which we multiplied by our own heat capacities. For 19 oxide and nitride films the median was 0.8 too, but that range was 0.5 to 1.6, and it predicted the changes between one laboratory's films no better than assuming none. In–Zn and In–Ga–Zn oxides read 0.45 to 0.75, and no oxide of Hf or Zr could be checked. Other temperatures are nearly unchecked, and the cold values can be much lower still, as Si₃N₄'s was at 100 K.", "at_300_k_w_per_m_k": 0.914, "along_x_y_and_z_at_300_k_w_per_m_k": [0.947, 0.856, 0.938], "by_temperature_w_per_m_k": {"100 K": 0.431, "150 K": 0.619, "200 K": 0.75, "250 K": 0.844, "300 K": 0.914, "400 K": 1.01, "500 K": 1.06, "600 K": 1.1}}, "dielectric_response": {"method": "Perturbation theory in r²SCAN+rVV10 by our DFT code, on a shifted 2×2×2 mesh, with the ions' part from the harmonic modes at Γ. One soft mode can dominate that part in a cell.", "known_error": "These weren't themselves checked against measurements. In 356 oxide cells both constants were a median 2% above those of a method in VASP, whose static constant erred by about 25% against measured oxides. That one was 1.6 to 1.8 times too high for five of nine films with much La or Zr, and only 0.4 to 0.6 of the four highest measured constants, those of Nb₂O₅, SrTa₂O₆, LaLuO₃ and a bismuth borate.", "electronic_dielectric_constant": 3.36, "static_dielectric_constant": 10.6, "mean_born_charges_e": {"Ca": 2.4, "N": -2.28, "O": -2.0, "Si": 3.05}}, "run_times": ["r²SCAN+rVV10 relaxation, perturbation theory with a field and Allen–Feldman sums in our DFT code (102 atoms): 417 s on 16 vCPUs (AMD EPYC)."]}